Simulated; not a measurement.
{"formula": "SrFe12O19", "space_group": "P6_3/mmc", "property": "refractive index and optical absorption", "method": {"name": "r²SCAN+U by independent particles, moved to HSE06's gap, without excitons, local fields, phonons or spin–orbit coupling", "program": "dft", "known_error": "We have no test on magnets, and in our tests on 54 other crystals with direct gaps over 1.2 eV, it missed the refractive index measured below the gap by 3% on average."}, "notes": ["In a magnet one shift for all transitions is crude, and those within an ion's own shell, which colour many such crystals, are missing.", "The onsets share the error of HSE06's gap. In our tests on 44 magnetic insulators of 3d metals, HSE06 missed the measured gap, mostly an edge of absorption, by 0.7 eV on average, and was usually too wide.", "The remaining notes are on the crystal's structure and ground state.", "In our tests on oxides, the gap in r²SCAN with a U missed measured ones by 0.5 eV on average, and was about as often too wide as too narrow.", "r²SCAN+U can choose the wrong magnetic order, or give one to a crystal that really has none."], "structure": {"cell": {"a": 5.901, "c": 23.041}, "sites": [["Sr", "2c", "1/3", "2/3", 0.25], ["Fe", "2a", 0, 0, 0], ["Fe", "2b", 0, 0, 0.25], ["Fe", "4f", "1/3", "2/3", 0.5272], ["Fe", "4f", "1/3", "2/3", 0.6909], ["Fe", "12k", 0.1688, 0.3376, 0.1092], ["O", "4e", 0, 0, 0.1521], ["O", "4f", "1/3", "2/3", 0.0553], ["O", "6h", 0.8181, 0.6362, 0.25], ["O", "12k", 0.1569, 0.3138, 0.5526], ["O", "12k", 0.4957, 0.9914, 0.1514]], "relaxed_in": "r²SCAN+U (U = 2.5 eV on Fe)", "starting_structure": "a measured one from the Crystallography Open Database"}, "values": {"refractive_index_at_long_wavelengths": 2.27, "electronic_permittivity": 5.17, "refractive_index_at_589_nm": 2.41, "refractive_index_at_589_nm_by_polarisation": {"across c": 2.44, "along c": 2.35}, "birefringence_at_long_wavelengths": 0.084, "birefringence_at_589_nm": 0.095, "abbe_number": 11, "onset_of_direct_absorption_at_1_per_μm_eV": 3.07, "onset_above_band_gap_eV": 0.42, "onset_of_direct_absorption_at_10_per_μm_eV": 3.31, "direct_absorption_at_589_nm_per_μm": 0, "efficiency_of_an_ideal_solar_cell_0.5_μm_thick_by_direct_absorption_percent": 3.3}, "ground_state": {"method": "r²SCAN+U", "program": "dft", "energy_above_hull_meV_per_atom": 1, "magnetic_order": "ferrimagnetic"}, "notes_on_the_results": {"notes": ["Every transition is moved up by 0.88 eV, which makes the least direct gap 3.04 eV, as in HSE06. The band gap in HSE06 is 2.65 eV, and without a phonon or the flip of a spin nothing is absorbed between the two.", "The transition across r²SCAN+U's least direct gap, at Γ, is weak: its Kane energy 2|p|²/m is 0.03 eV, as a mean over polarisations (0.00 across c and 0.09 along c). Several states lie at each end, and the Kane energy is summed over those at one end. The first transition at that point whose mean Kane energy is 1 eV or more lies 0.68 eV higher.", "Some polarisation reaches 1 per μm at 3.04 eV, and at 3.12 eV all of them do, a spread of 0.09 eV. By axis, it is first reached at 3.12 eV across c and 3.04 eV along c.", "Up to 10 eV, the mean ε₂, smoothed by 0.1 eV, has peaks of 5.8 at 4.2 eV and 6.7 at 5.2 eV.", "Sunlight (AM1.5G) offers 4.5 mA/cm² above the band gap of 2.65 eV, of which a film 500 nm thick on a mirror, with no reflection at its front, absorbs 1.5 by direct transitions. With only the radiative loss of a perfect absorber with that gap, a film's efficiency would be 3.3%."]}, "run_times": {"this_property": ["HSE06 single point (64 atoms, 9 k-points, spin-polarised): 39 s on 32 vCPUs (AMD EPYC).", "r²SCAN+U single point with independent-particle optics (64 atoms, 98 k-points, 629 bands, k·p interpolation between the k-points, spin-polarised): 6.1 min on 16 vCPUs (AMD EPYC).", "r²SCAN+U single point with independent-particle optics (64 atoms, 98 k-points, 1 k-point for the optics, 215 empty bands, spin-polarised): 4.0 min on 16 vCPUs (AMD EPYC).", "Together these used 3.0 vCPU-hours."]}}